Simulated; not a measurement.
{"material": "ScAs on Ge(001)", "family": "metallic compounds on silicon and germanium", "design": {"semiconductor": "Ge", "face": "(001)", "contact": "ScAs"}, "name": "ScAs on Ge(001)", "semiconductor": "Ge", "semiconductor_face": "(001)", "contact": "ScAs", "contact_structure": "rock salt", "contact_space_group": "Fm-3m", "spin": "none, so any magnetic order is left out", "terminating_element": null, "segregated_element": null, "method": "Periodic cells of alternating semiconductor and contact, each with two interfaces and its own orientation of the contact, which takes the strain. The learned potential PET-MAD chose each cell's endings and arrangement. Our DFT code then relaxed all but the semiconductor's middle in r²SCAN (PAW, 480 eV). A barrier joins r²SCAN's Fermi level to the bulk's HSE06 band edges through the electrostatic potential in that middle, with spin–orbit coupling in the valence edge. It and the interface energy are means of the cell's two interfaces. The interface energy is against the bulk semiconductor and the strained contact, whose strain energy is the learned potential's, at the chemical potentials given, which are in the middle of any range that is left free, and against the pure element for any added atoms. That with no reservoir has each cell at the potentials that favour it least, of those that the two crystals allow. A relaxation has settled once its forces are under 0.12 eV/Å and the next step promises under 0.03 eV, or once they are under 0.35 eV/Å and two steps have gained under 0.03 eV.", "check_against_measurements": {"summary": "This method failed its comparison with measurements on such contacts. Against published barriers of 12 compound contacts on Si and Ge, half of them sputtered nitrides and most with one reading, it was 0.30 eV off (root mean square). The difference between two contacts was 0.36 eV off, which is worse than the 0.26 eV of predicting none, and had the right sign in only 7 of 18 pairs that differ by 0.2 eV or more. Three of the nitrides, including the worst miss, had an amorphous layer at the interface, which the calculation lacks, but it fails without them too. SiGe and interface energies are unchecked. So these values are this method's, and aren't known to be a real contact's.", "properties": {}}, "known_limit": "In the comparison with measurements, six of the seven contacts on Ge whose electron barriers were calculated under 0.35 eV measure 0.49 to 0.60 eV. So a low calculated electron barrier on Ge, or a high one for holes, is probably not a real contact's.", "notes": ["arsenic's chemical potential is against its layers as r²SCAN relaxed them, which lie much further apart than in grey arsenic", "every interface is clean and at 0 K; the search lets the outer 3 to 4 Å of each crystal mix, which for a reactive metal can take up most or all of the contact, as that may be only 11 Å thick", "the search is short and can miss the lowest arrangement, and the barriers have no image lowering or band bending", "the k-mesh is shifted to leave out the zone's centre, so states at a band's very edge aren't sampled; a negative barrier means that the Fermi level lies in the band, and its size is rough", "VASP supplied the band edges' small steps from the k-mesh to the true extrema, and the spin–orbit shift"], "caution": "Some of these results are doubtful; see the notes after them.", "electron_barrier_eV": 0.4, "hole_barrier_eV": 0.25, "hse06_band_gap_eV": 0.65, "interface_energy_J_per_m2": 0.99, "interface_energy_with_no_reservoir_J_per_m2": 1.66, "values_are": "means over the cells", "cells_without_a_result": 0, "barrier_standard_error_eV": 0.22, "barrier_standard_error_is": "from these cells' scatter", "chemical_potentials_against_the_elements_eV": {"Ge": 0.0, "Sc": -1.61, "As": -1.61}, "cells": [{"contact_face": "(100)", "contact_strains_percent": [3.7, 3.7], "area_angstrom2": 64.4, "formula": "As21Ge61Sc26", "electron_barrier_eV": 0.01, "hole_barrier_eV": 0.64, "interface_energy_J_per_m2": 0.87, "rough_electron_barriers_at_the_semiconductors_upper_and_lower_faces_from_the_field_in_its_middle_eV": [-0.13, 0.14], "depth_of_the_deepest_atom_whose_bonding_differs_from_the_bulks_angstrom": 4.2, "k_mesh": [4, 4, 1], "largest_force_eV_per_angstrom": 0.06, "relaxation_settled": true, "thickest_mixed_layer_angstrom": 0.3, "contact_atoms": 47, "contact_atoms_over_3.6_angstrom_from_the_semiconductors": 32, "structure_from_the_learned_potential": {"lattice_angstrom": [[8.027, 0.0, 0.0], [0.0, 8.027, 0.0], [1.995, 1.984, 37.08]], "species": ["Sc", "As", "As", "As", "As", "Sc", "Sc", "Sc", "Sc", "Sc", "Sc", "Sc", "Ge", "As", "Ge", "Ge", "Ge", "Ge", "Ge", "Ge", "Ge", "Ge", "Ge", "Ge", "Ge", "Ge", "Ge", "Ge", "Ge", "Ge", "Ge", "Ge", "Ge", "Ge", "Ge", "Ge", "Ge", "Ge", "Ge", "Ge", "Ge", "Ge", "Ge", "Ge", "Ge", "Ge", "Ge", "Ge", "Ge", "Ge", "Ge", "Ge", "Ge", "Ge", "Ge", "Ge", "Ge", "Ge", "Ge", "Ge", "Ge", "Ge", "Ge", "Ge", "Ge", "Ge", "Ge", "Ge", "Ge", "Ge", "Ge", "Ge", "Sc", "Sc", "Ge", "Ge", "As", "Sc", "Sc", "Sc", "Sc", "As", "As", "As", "Sc", "Sc", "Sc", "As", "As", "As", "As", "Sc", "Sc", "As", "Sc", "As", "Sc", "As", "Sc", "As", "Sc", "As", "Sc", "As", "Sc", "As", "Sc", "As"], "cartesian_positions_angstrom": [[8.037, 2.019, -14.696], [2.014, 8.021, -14.596], [6.031, 8.022, -14.6], [6.031, 4.043, -14.602], [2.014, 4.043, -14.6], [4.024, 2.02, -14.633], [4.024, 6.032, -14.576], [8.036, 6.032, -14.571], [5.965, 3.877, -11.969], [2.083, 0.158, -11.964], [2.078, 3.874, -11.967], [5.96, 0.155, -11.967], [8.032, 2.016, -11.972], [4.022, 2.019, -11.885], [8.035, 6.035, -11.657], [4.023, 6.029, -11.632], [1.993, 6.026, -10.04], [6.055, 6.027, -10.038], [1.242, 2.008, -9.749], [6.801, 2.008, -9.745], [1.977, 4.045, -8.557], [6.064, 8.003, -8.55], [6.071, 4.046, -8.555], [1.975, 8.001, -8.553], [4.022, 3.994, -7.177], [4.018, 0.024, -7.172], [8.037, 4.093, -7.067], [8.033, 7.96, -7.065], [4.015, 6.02, -5.73], [4.015, 2.01, -5.7], [0.001, 6.025, -5.617], [0.002, 2.012, -5.704], [6.02, 2.007, -4.257], [6.02, 6.02, -4.257], [2.007, 2.007, -4.257], [2.007, 6.02, -4.257], [6.02, 4.013, -2.838], [6.02, 8.027, -2.838], [2.007, 4.013, -2.838], [2.007, 8.027, -2.838], [0.0, 0.0, -1.419], [0.0, 4.013, -1.419], [4.013, 0.0, -1.419], [4.013, 4.013, -1.419], [0.0, 2.007, 0.0], [0.0, 6.02, 0.0], [4.013, 2.007, 0.0], [4.013, 6.02, 0.0], [2.007, 6.02, 1.419], [2.007, 2.007, 1.419], [6.02, 6.02, 1.419], [6.02, 2.007, 1.419], [2.007, 8.027, 2.838], [2.007, 4.013, 2.838], [6.02, 8.027, 2.838], [6.02, 4.013, 2.838], [4.013, 4.013, 4.257], [4.013, 0.0, 4.257], [8.027, 4.013, 4.257], [8.027, 0.0, 4.257], [4.008, 6.019, 5.716], [4.008, 2.005, 5.699], [8.024, 6.021, 5.663], [8.024, 2.006, 5.659], [6.025, 1.998, 7.117], [1.992, 2.003, 7.12], [6.074, 6.017, 7.143], [1.943, 6.017, 7.147], [6.299, 4.076, 8.714], [1.709, 4.077, 8.716], [6.305, 7.951, 8.721], [1.707, 7.953, 8.721], [4.006, 6.01, 9.09], [8.015, 2.004, 9.102], [4.006, 3.22, 9.422], [4.008, 0.778, 9.424], [8.02, 6.013, 11.624], [1.937, 4.071, 11.647], [1.936, 7.955, 11.652], [6.076, 7.956, 11.654], [6.073, 4.072, 11.651], [4.005, 1.995, 11.704], [4.005, 6.014, 11.692], [8.016, 2.001, 11.698], [-0.004, 6.014, 14.354], [4.008, 6.012, 14.374], [8.021, 1.998, 14.385], [2.008, 3.998, 14.338], [6.008, 4.0, 14.343], [2.007, 8.026, 14.347], [6.009, 8.025, 14.349], [4.01, 1.995, 14.445], [1.999, 8.012, 17.074], [-0.004, 1.997, 17.075], [1.999, 4.009, 17.05], [-0.004, 6.013, 17.063], [6.021, 8.012, 17.073], [4.009, 1.996, 17.09], [6.02, 4.01, 17.063], [4.009, 6.013, 17.071], [-0.005, 6.019, 19.766], [6.017, 8.016, 19.797], [-0.006, 1.987, 19.771], [6.017, 4.004, 19.769], [4.014, 6.019, 19.769], [2.004, 8.017, 19.797], [4.014, 1.986, 19.781], [2.003, 4.004, 19.751]]}, "structure_relaxed_in_r2scan": {"lattice_angstrom": [[8.027, 0.0, 0.0], [0.0, 8.027, 0.0], [1.995, 1.987, 37.135]], "species": ["Sc", "As", "As", "As", "As", "Sc", "Sc", "Sc", "Sc", "Sc", "Sc", "Sc", "Ge", "As", "Ge", "Ge", "Ge", "Ge", "Ge", "Ge", "Ge", "Ge", "Ge", "Ge", "Ge", "Ge", "Ge", "Ge", "Ge", "Ge", "Ge", "Ge", "Ge", "Ge", "Ge", "Ge", "Ge", "Ge", "Ge", "Ge", "Ge", "Ge", "Ge", "Ge", "Ge", "Ge", "Ge", "Ge", "Ge", "Ge", "Ge", "Ge", "Ge", "Ge", "Ge", "Ge", "Ge", "Ge", "Ge", "Ge", "Ge", "Ge", "Ge", "Ge", "Ge", "Ge", "Ge", "Ge", "Ge", "Ge", "Ge", "Ge", "Sc", "Sc", "Ge", "Ge", "As", "Sc", "Sc", "Sc", "Sc", "As", "As", "As", "Sc", "Sc", "Sc", "As", "As", "As", "As", "Sc", "Sc", "As", "Sc", "As", "Sc", "As", "Sc", "As", "Sc", "As", "Sc", "As", "Sc", "As", "Sc", "As"], "cartesian_positions_angstrom": [[8.03, 2.016, -14.725], [2.014, 8.012, -14.638], [6.022, 8.011, -14.642], [6.023, 4.046, -14.644], [2.015, 4.046, -14.641], [4.019, 2.016, -14.678], [4.02, 6.028, -14.654], [8.031, 6.029, -14.653], [5.983, 3.845, -12.023], [2.051, 0.184, -12.02], [2.05, 3.844, -12.021], [5.983, 0.182, -12.021], [8.029, 2.013, -12.083], [4.017, 2.014, -11.91], [8.03, 6.026, -11.673], [4.017, 6.026, -11.666], [1.997, 6.024, -10.019], [6.034, 6.027, -10.019], [1.251, 2.009, -9.754], [6.783, 2.011, -9.755], [1.98, 4.03, -8.522], [6.052, 8.018, -8.52], [6.055, 4.031, -8.523], [1.978, 8.016, -8.52], [4.017, 3.995, -7.143], [4.015, 0.022, -7.141], [8.03, 4.083, -7.062], [8.028, 7.962, -7.061], [4.014, 6.021, -5.722], [4.014, 2.009, -5.688], [0.0, 6.022, -5.616], [0.001, 2.009, -5.706], [6.02, 2.007, -4.257], [6.02, 6.02, -4.257], [2.007, 2.007, -4.257], [2.007, 6.02, -4.257], [6.02, 4.013, -2.838], [6.02, 8.027, -2.838], [2.007, 4.013, -2.838], [2.007, 8.027, -2.838], [0.0, 0.0, -1.419], [0.0, 4.013, -1.419], [4.013, 0.0, -1.419], [4.013, 4.013, -1.419], [0.0, 2.007, 0.0], [0.0, 6.02, 0.0], [4.013, 2.007, 0.0], [4.013, 6.02, 0.0], [2.007, 6.02, 1.419], [2.007, 2.007, 1.419], [6.02, 6.02, 1.419], [6.02, 2.007, 1.419], [2.007, 8.027, 2.838], [2.007, 4.013, 2.838], [6.02, 8.027, 2.838], [6.02, 4.013, 2.838], [4.013, 4.013, 4.257], [4.013, 0.0, 4.257], [8.027, 4.013, 4.257], [8.027, 0.0, 4.257], [4.011, 6.02, 5.694], [4.01, 2.006, 5.703], [8.024, 6.02, 5.655], [8.023, 2.006, 5.658], [6.021, 2.003, 7.124], [1.998, 2.002, 7.123], [6.072, 6.018, 7.124], [1.948, 6.018, 7.124], [6.332, 4.09, 8.714], [1.689, 4.088, 8.712], [6.33, 7.942, 8.716], [1.685, 7.943, 8.716], [4.009, 6.013, 9.093], [8.021, 2.004, 9.085], [4.01, 3.23, 9.389], [4.006, 0.775, 9.388], [8.02, 6.013, 11.584], [1.95, 4.065, 11.672], [1.95, 7.961, 11.676], [6.065, 7.96, 11.679], [6.062, 4.065, 11.67], [4.008, 1.997, 11.711], [4.007, 6.014, 11.692], [8.02, 1.999, 11.679], [-0.006, 6.011, 14.342], [4.008, 6.012, 14.389], [8.02, 1.997, 14.383], [1.998, 4.0, 14.351], [6.017, 4.001, 14.355], [1.997, 8.021, 14.362], [6.017, 8.021, 14.362], [4.008, 1.996, 14.423], [1.996, 8.013, 17.073], [-0.006, 1.996, 17.08], [1.995, 4.008, 17.058], [-0.006, 6.01, 17.067], [6.02, 8.012, 17.078], [4.009, 1.996, 17.09], [6.019, 4.008, 17.06], [4.009, 6.01, 17.078], [-0.007, 6.009, 19.77], [6.014, 8.016, 19.794], [-0.007, 1.996, 19.774], [6.014, 4.003, 19.782], [4.009, 6.009, 19.776], [2.001, 8.016, 19.801], [4.009, 1.996, 19.781], [2.001, 4.003, 19.755]]}}, {"contact_face": "(110)", "contact_strains_percent": [3.7, -2.3], "area_angstrom2": 64.4, "formula": "As19Ge64Sc24", "electron_barrier_eV": 0.44, "hole_barrier_eV": 0.21, "interface_energy_J_per_m2": 1.0, "rough_electron_barriers_at_the_semiconductors_upper_and_lower_faces_from_the_field_in_its_middle_eV": [0.68, 0.2], "k_mesh": [6, 2, 1], "largest_force_eV_per_angstrom": 0.068, "relaxation_settled": true, "thickest_mixed_layer_angstrom": 1.8, "contact_atoms": 43, "contact_atoms_over_3.6_angstrom_from_the_semiconductors": 29, "structure_from_the_learned_potential": {"lattice_angstrom": [[4.013, 4.013, 0.0], [-8.027, 8.027, 0.0], [2.957, -3.241, 36.631]], "species": ["As", "As", "Sc", "Sc", "As", "Sc", "Sc", "Sc", "Sc", "As", "Ge", "Ge", "Ge", "Ge", "Sc", "Ge", "Ge", "Ge", "Ge", "Ge", "Ge", "Ge", "Ge", "Ge", "Ge", "Ge", "Ge", "Ge", "Ge", "Ge", "Ge", "Ge", "Ge", "Ge", "Ge", "Ge", "Ge", "Ge", "Ge", "Ge", "Ge", "Ge", "Ge", "Ge", "Ge", "Ge", "Ge", "Ge", "Ge", "Ge", "Ge", "Ge", "Ge", "Ge", "Ge", "Ge", "Ge", "Ge", "Ge", "Ge", "Ge", "Ge", "Ge", "Ge", "Ge", "Ge", "Ge", "Ge", "Ge", "Ge", "Ge", "Ge", "Ge", "Ge", "Ge", "Sc", "Sc", "As", "Sc", "Sc", "As", "As", "Sc", "Sc", "As", "As", "Sc", "Sc", "As", "Sc", "Sc", "Sc", "As", "As", "As", "Sc", "Sc", "Sc", "As", "As", "As", "Sc", "Sc", "Sc", "As", "As", "As"], "cartesian_positions_angstrom": [[-3.37, 11.392, -14.605], [-4.629, 4.672, -14.603], [-2.626, 6.742, -14.567], [-5.371, 9.322, -14.564], [2.021, 6.029, -14.485], [0.014, 4.023, -14.469], [-1.998, 10.039, -12.839], [-0.622, 0.686, -12.6], [0.646, 7.351, -12.596], [-3.997, 8.033, -12.519], [-1.388, 5.393, -12.457], [1.412, 2.65, -12.463], [-4.147, 10.229, -11.211], [-3.862, 5.852, -11.21], [0.008, 4.016, -10.669], [2.015, 6.025, -10.281], [-1.815, 6.078, -9.958], [1.833, 1.954, -9.964], [-1.997, 10.031, -9.879], [-2.03, 3.926, -8.606], [2.041, 4.112, -8.608], [-6.06, 8.014, -8.499], [-1.953, 8.043, -8.492], [0.004, 4.015, -7.153], [-4.01, 8.03, -7.119], [-3.981, 4.011, -7.085], [3.992, 4.023, -7.089], [-0.0, 2.027, -5.688], [0.003, 6.003, -5.688], [-4.006, 6.032, -5.68], [-4.02, 10.029, -5.682], [-2.007, 10.033, -4.257], [2.007, 2.007, -4.257], [2.007, 6.02, -4.257], [-2.007, 6.02, -4.257], [-6.02, 8.027, -2.838], [2.007, 4.013, -2.838], [-2.007, 4.013, -2.838], [-2.007, 8.027, -2.838], [0.0, 8.027, -1.419], [-4.013, 8.027, -1.419], [4.013, 4.013, -1.419], [0.0, 4.013, -1.419], [-4.013, 6.02, 0.0], [-4.013, 10.033, 0.0], [0.0, 2.007, 0.0], [0.0, 6.02, 0.0], [2.007, 6.02, 1.419], [-2.007, 6.02, 1.419], [-2.007, 10.033, 1.419], [2.007, 2.007, 1.419], [-2.007, 4.013, 2.838], [-2.007, 8.027, 2.838], [-6.02, 8.027, 2.838], [2.007, 4.013, 2.838], [4.013, 4.013, 4.257], [0.0, 4.013, 4.257], [0.0, 8.027, 4.257], [-4.013, 8.027, 4.257], [-0.047, 2.011, 5.659], [-0.038, 6.02, 5.71], [-3.949, 6.016, 5.678], [-4.0, 10.029, 5.692], [-6.069, 9.936, 7.061], [-5.947, 6.07, 7.072], [1.978, 5.99, 7.108], [-2.018, 5.907, 7.211], [1.975, 3.924, 8.466], [-1.995, 8.089, 8.492], [-6.024, 8.006, 8.598], [-1.916, 3.798, 8.803], [-4.017, 8.724, 9.887], [-3.968, 11.412, 9.966], [-0.155, 8.047, 10.15], [2.37, 5.352, 10.488], [-2.242, 6.043, 10.451], [0.282, 3.395, 10.641], [-3.75, 7.562, 12.118], [-1.608, 9.449, 12.322], [0.902, 6.708, 12.409], [1.631, 2.085, 12.43], [-1.1, 4.736, 12.44], [3.599, 4.153, 12.606], [-5.058, 8.816, 14.259], [-2.989, 10.76, 14.268], [-0.378, 8.161, 14.271], [-2.355, 6.145, 14.328], [0.293, 3.429, 14.383], [2.253, 5.48, 14.405], [-1.703, 9.472, 16.256], [3.65, 4.109, 16.282], [0.941, 6.817, 16.296], [-1.063, 4.807, 16.28], [-3.718, 7.473, 16.227], [1.652, 2.095, 16.282], [-5.048, 8.798, 18.211], [0.304, 3.447, 18.213], [-2.398, 6.146, 18.208], [-0.392, 8.151, 18.207], [-3.042, 10.805, 18.195], [2.313, 5.455, 18.2], [3.661, 4.102, 20.14], [0.966, 6.798, 20.11], [-1.733, 9.499, 20.147], [-3.734, 7.483, 20.188], [1.653, 2.1, 20.186], [-1.044, 4.794, 20.132]]}, "structure_relaxed_in_r2scan": {"lattice_angstrom": [[4.013, 4.013, 0.0], [-8.027, 8.027, 0.0], [2.966, -3.266, 36.61]], "species": ["As", "As", "Sc", "Sc", "As", "Sc", "Sc", "Sc", "Sc", "As", "Ge", "Ge", "Ge", "Ge", "Sc", "Ge", "Ge", "Ge", "Ge", "Ge", "Ge", "Ge", "Ge", "Ge", "Ge", "Ge", "Ge", "Ge", "Ge", "Ge", "Ge", "Ge", "Ge", "Ge", "Ge", "Ge", "Ge", "Ge", "Ge", "Ge", "Ge", "Ge", "Ge", "Ge", "Ge", "Ge", "Ge", "Ge", "Ge", "Ge", "Ge", "Ge", "Ge", "Ge", "Ge", "Ge", "Ge", "Ge", "Ge", "Ge", "Ge", "Ge", "Ge", "Ge", "Ge", "Ge", "Ge", "Ge", "Ge", "Ge", "Ge", "Ge", "Ge", "Ge", "Ge", "Sc", "Sc", "As", "Sc", "Sc", "As", "As", "Sc", "Sc", "As", "As", "Sc", "Sc", "As", "Sc", "Sc", "Sc", "As", "As", "As", "Sc", "Sc", "Sc", "As", "As", "As", "Sc", "Sc", "Sc", "As", "As", "As"], "cartesian_positions_angstrom": [[-3.372, 11.385, -14.57], [-4.638, 4.677, -14.576], [-2.636, 6.733, -14.545], [-5.372, 9.328, -14.538], [2.012, 6.027, -14.454], [0.006, 4.02, -14.467], [-1.999, 10.035, -12.818], [-0.642, 0.66, -12.576], [0.654, 7.377, -12.578], [-4.005, 8.03, -12.467], [-1.343, 5.425, -12.469], [1.352, 2.612, -12.467], [-4.082, 10.22, -11.129], [-3.931, 5.843, -11.128], [0.005, 4.02, -10.692], [2.012, 6.025, -10.233], [-1.864, 6.058, -9.953], [1.875, 1.978, -9.956], [-2.001, 10.036, -9.794], [-2.038, 3.929, -8.574], [2.043, 4.105, -8.574], [-6.069, 8.045, -8.47], [-1.953, 8.014, -8.468], [0.002, 4.016, -7.151], [-4.012, 8.029, -7.106], [-3.986, 4.007, -7.065], [3.99, 4.024, -7.066], [-0.002, 2.031, -5.68], [0.003, 5.999, -5.68], [-4.008, 6.031, -5.675], [-4.018, 10.026, -5.675], [-2.007, 10.033, -4.257], [2.007, 2.007, -4.257], [2.007, 6.02, -4.257], [-2.007, 6.02, -4.257], [-6.02, 8.027, -2.838], [2.007, 4.013, -2.838], [-2.007, 4.013, -2.838], [-2.007, 8.027, -2.838], [0.0, 8.027, -1.419], [-4.013, 8.027, -1.419], [4.013, 4.013, -1.419], [0.0, 4.013, -1.419], [-4.013, 6.02, 0.0], [-4.013, 10.033, 0.0], [0.0, 2.007, 0.0], [0.0, 6.02, 0.0], [2.007, 6.02, 1.419], [-2.007, 6.02, 1.419], [-2.007, 10.033, 1.419], [2.007, 2.007, 1.419], [-2.007, 4.013, 2.838], [-2.007, 8.027, 2.838], [-6.02, 8.027, 2.838], [2.007, 4.013, 2.838], [4.013, 4.013, 4.257], [0.0, 4.013, 4.257], [0.0, 8.027, 4.257], [-4.013, 8.027, 4.257], [-0.0, 1.994, 5.681], [-0.036, 6.061, 5.657], [-3.949, 6.014, 5.668], [-4.02, 10.023, 5.709], [-6.047, 10.043, 7.16], [-5.946, 6.072, 7.045], [1.96, 6.096, 7.037], [-1.992, 5.962, 7.172], [1.401, 4.115, 8.315], [-1.934, 8.103, 8.481], [-6.043, 7.974, 8.597], [-1.695, 3.911, 8.683], [-3.997, 8.662, 9.828], [-3.482, 11.108, 10.355], [-0.153, 8.02, 10.185], [2.663, 4.973, 10.31], [-2.23, 6.015, 10.409], [0.315, 3.282, 10.636], [-3.733, 7.54, 12.126], [-1.679, 9.504, 12.253], [0.945, 6.646, 12.339], [1.62, 2.003, 12.484], [-1.07, 4.687, 12.397], [3.589, 4.062, 12.671], [-5.052, 8.774, 14.325], [-2.991, 10.725, 14.346], [-0.368, 8.12, 14.218], [-2.364, 6.117, 14.273], [0.278, 3.386, 14.375], [2.236, 5.449, 14.405], [-1.681, 9.425, 16.251], [3.646, 4.077, 16.298], [0.932, 6.799, 16.285], [-1.068, 4.786, 16.26], [-3.698, 7.425, 16.24], [1.642, 2.069, 16.302], [-5.044, 8.768, 18.213], [0.296, 3.427, 18.213], [-2.387, 6.111, 18.215], [-0.386, 8.121, 18.22], [-3.034, 10.772, 18.203], [2.306, 5.433, 18.205], [3.665, 4.081, 20.14], [0.967, 6.772, 20.121], [-1.732, 9.464, 20.153], [-3.734, 7.451, 20.19], [1.657, 2.078, 20.181], [-1.042, 4.768, 20.146]]}}, {"contact_face": "(100)", "contact_strains_percent": [3.7, 3.7], "area_angstrom2": 80.5, "formula": "As30Ge95Sc30", "electron_barrier_eV": 0.77, "hole_barrier_eV": -0.11, "interface_energy_J_per_m2": 1.11, "k_mesh": [4, 4, 1], "largest_force_eV_per_angstrom": 0.025, "relaxation_settled": true, "thickest_mixed_layer_angstrom": 0.0, "contact_atoms": 60, "contact_atoms_over_3.6_angstrom_from_the_semiconductors": 44, "structure_from_the_learned_potential": {"lattice_angstrom": [[4.013, 8.027, 0.0], [-8.027, 4.013, 0.0], [-4.762, 0.404, 43.936]], "species": ["As", "As", "As", "As", "As", "Sc", "Sc", "Sc", "Sc", "Sc", "Sc", "Sc", "Sc", "Sc", "Sc", "As", "As", "As", "As", "As", "Ge", "Ge", "Ge", "Ge", "Ge", "Ge", "Ge", "Ge", "Ge", "Ge", "Ge", "Ge", "Ge", "Ge", "Ge", "Ge", "Ge", "Ge", "Ge", "Ge", "Ge", "Ge", "Ge", "Ge", "Ge", "Ge", "Ge", "Ge", "Ge", "Ge", "Ge", "Ge", "Ge", "Ge", "Ge", "Ge", "Ge", "Ge", "Ge", "Ge", "Ge", "Ge", "Ge", "Ge", "Ge", "Ge", "Ge", "Ge", "Ge", "Ge", "Ge", "Ge", "Ge", "Ge", "Ge", "Ge", "Ge", "Ge", "Ge", "Ge", "Ge", "Ge", "Ge", "Ge", "Ge", "Ge", "Ge", "Ge", "Ge", "Ge", "Ge", "Ge", "Ge", "Ge", "Ge", "Ge", "Ge", "Ge", "Ge", "Ge", "Ge", "Ge", "Ge", "Ge", "Ge", "Ge", "Ge", "Ge", "Ge", "Ge", "Ge", "Ge", "Ge", "Ge", "Ge", "As", "As", "As", "As", "As", "Sc", "Sc", "Sc", "Sc", "Sc", "Sc", "Sc", "Sc", "Sc", "Sc", "As", "As", "As", "As", "As", "Sc", "As", "Sc", "As", "Sc", "As", "Sc", "As", "Sc", "As", "Sc", "As", "Sc", "As", "Sc", "As", "Sc", "As", "Sc", "As"], "cartesian_positions_angstrom": [[-2.248, 6.631, -17.928], [-4.634, 9.864, -17.932], [-5.469, 4.272, -17.924], [0.981, 9.072, -17.917], [0.144, 3.414, -17.919], [0.592, 6.246, -17.938], [-0.263, 0.62, -17.919], [-5.053, 7.081, -17.914], [-1.827, 9.462, -17.906], [-2.689, 3.839, -17.873], [-2.134, 6.67, -15.332], [-5.474, 4.147, -15.288], [0.167, 3.502, -15.278], [-4.576, 9.832, -15.292], [0.912, 8.994, -15.257], [0.64, 6.212, -15.253], [-1.852, 9.42, -15.175], [-4.933, 7.054, -15.098], [-0.195, 0.605, -15.041], [-2.628, 3.852, -14.972], [-4.265, 3.966, -12.896], [0.573, 8.053, -12.723], [-5.057, 7.893, -12.722], [3.158, 8.153, -12.681], [0.435, 4.01, -12.655], [-4.101, 10.01, -11.619], [-4.049, 5.97, -11.457], [-3.918, 2.056, -11.377], [0.104, 6.054, -11.335], [-0.031, 2.034, -11.274], [-2.039, 10.026, -10.125], [-2.006, 6.086, -10.038], [-5.996, 5.9, -9.924], [2.085, 6.027, -9.91], [-2.005, 2.1, -9.844], [-2.023, 8.071, -8.599], [-5.994, 7.981, -8.544], [-6.035, 3.916, -8.53], [-2.0, 4.124, -8.506], [2.032, 8.053, -8.5], [-0.014, 8.039, -7.136], [-4.001, 8.018, -7.117], [0.024, 4.039, -7.109], [-4.02, 4.008, -7.106], [4.022, 8.023, -7.077], [0.004, 10.029, -5.683], [-4.016, 6.018, -5.682], [-4.015, 10.021, -5.676], [0.004, 2.023, -5.682], [0.002, 6.04, -5.684], [2.007, 6.02, -4.257], [-2.007, 2.007, -4.257], [-2.007, 6.02, -4.257], [-2.007, 10.033, -4.257], [-6.02, 6.02, -4.257], [2.007, 8.027, -2.838], [-2.007, 4.013, -2.838], [-2.007, 8.027, -2.838], [-6.02, 4.013, -2.838], [-6.02, 8.027, -2.838], [-4.013, 8.027, -1.419], [0.0, 0.0, -1.419], [0.0, 4.013, -1.419], [0.0, 8.027, -1.419], [-4.013, 4.013, -1.419], [-4.013, 10.033, 0.0], [0.0, 2.007, 0.0], [0.0, 6.02, 0.0], [0.0, 10.033, 0.0], [-4.013, 6.02, 0.0], [-2.007, 6.02, 1.419], [-2.007, 10.033, 1.419], [-6.02, 6.02, 1.419], [2.007, 6.02, 1.419], [-2.007, 2.007, 1.419], [-2.007, 8.027, 2.838], [-6.02, 4.013, 2.838], [-6.02, 8.027, 2.838], [2.007, 8.027, 2.838], [-2.007, 4.013, 2.838], [0.0, 4.013, 4.257], [0.0, 8.027, 4.257], [-4.013, 4.013, 4.257], [-4.013, 8.027, 4.257], [0.0, 0.0, 4.257], [0.009, 6.017, 5.682], [-0.011, 10.03, 5.684], [-4.033, 6.022, 5.677], [-4.0, 10.032, 5.685], [-0.009, 2.01, 5.682], [-2.019, 6.013, 7.078], [-2.02, 2.014, 7.106], [2.023, 5.997, 7.109], [-6.037, 6.008, 7.117], [-2.003, 10.05, 7.136], [-1.995, 8.004, 8.499], [2.104, 8.022, 8.508], [-2.119, 4.029, 8.529], [1.948, 3.989, 8.543], [-5.985, 4.032, 8.601], [0.076, 8.026, 9.843], [-4.023, 7.954, 9.909], [-0.136, 3.988, 9.92], [-7.972, 4.014, 10.038], [-4.032, 4.047, 10.129], [0.008, 6.049, 11.269], [-4.0, 9.931, 11.338], [0.032, 9.938, 11.376], [-0.063, 2.044, 11.455], [-4.054, 6.115, 11.617], [1.98, 5.586, 12.656], [-1.895, 6.876, 12.679], [-6.17, 7.064, 12.726], [-1.998, 9.458, 12.724], [-2.068, 2.256, 12.891], [1.828, 8.646, 14.963], [-1.416, 6.211, 15.035], [1.016, 2.923, 15.097], [-4.644, 3.857, 15.165], [-3.835, 9.388, 15.246], [-1.046, 9.119, 15.254], [-4.227, 6.579, 15.277], [1.481, 5.853, 15.276], [-1.887, 3.467, 15.28], [-7.392, 4.137, 15.329], [1.816, 8.708, 17.864], [-4.602, 3.832, 17.895], [1.046, 3.044, 17.905], [-1.402, 6.283, 17.909], [-3.8, 9.439, 17.929], [-0.978, 9.05, 17.917], [1.393, 5.874, 17.915], [-1.764, 3.46, 17.916], [-4.199, 6.637, 17.92], [-7.434, 4.251, 17.927], [-0.985, 9.064, 20.627], [-4.604, 3.839, 20.608], [-7.415, 4.243, 20.635], [1.019, 3.045, 20.597], [-1.791, 3.441, 20.625], [-1.391, 6.252, 20.598], [-4.201, 6.646, 20.62], [-3.8, 9.465, 20.622], [1.422, 5.858, 20.622], [1.823, 8.666, 20.586], [-4.606, 3.843, 23.307], [-4.199, 6.649, 23.311], [1.024, 3.038, 23.301], [1.423, 5.852, 23.322], [-1.382, 6.25, 23.297], [-0.986, 9.06, 23.33], [-3.799, 9.466, 23.312], [-7.413, 4.25, 23.347], [1.826, 8.663, 23.297], [-1.792, 3.446, 23.331]]}, "structure_relaxed_in_r2scan": {"lattice_angstrom": [[4.013, 8.027, 0.0], [-8.027, 4.013, 0.0], [-4.76, 0.396, 43.919]], "species": ["As", "As", "As", "As", "As", "Sc", "Sc", "Sc", "Sc", "Sc", "Sc", "Sc", "Sc", "Sc", "Sc", "As", "As", "As", "As", "As", "Ge", "Ge", "Ge", "Ge", "Ge", "Ge", "Ge", "Ge", "Ge", "Ge", "Ge", "Ge", "Ge", "Ge", "Ge", "Ge", "Ge", "Ge", "Ge", "Ge", "Ge", "Ge", "Ge", "Ge", "Ge", "Ge", "Ge", "Ge", "Ge", "Ge", "Ge", "Ge", "Ge", "Ge", "Ge", "Ge", "Ge", "Ge", "Ge", "Ge", "Ge", "Ge", "Ge", "Ge", "Ge", "Ge", "Ge", "Ge", "Ge", "Ge", "Ge", "Ge", "Ge", "Ge", "Ge", "Ge", "Ge", "Ge", "Ge", "Ge", "Ge", "Ge", "Ge", "Ge", "Ge", "Ge", "Ge", "Ge", "Ge", "Ge", "Ge", "Ge", "Ge", "Ge", "Ge", "Ge", "Ge", "Ge", "Ge", "Ge", "Ge", "Ge", "Ge", "Ge", "Ge", "Ge", "Ge", "Ge", "Ge", "Ge", "Ge", "Ge", "Ge", "Ge", "Ge", "As", "As", "As", "As", "As", "Sc", "Sc", "Sc", "Sc", "Sc", "Sc", "Sc", "Sc", "Sc", "Sc", "As", "As", "As", "As", "As", "Sc", "As", "Sc", "As", "Sc", "As", "Sc", "As", "Sc", "As", "Sc", "As", "Sc", "As", "Sc", "As", "Sc", "As", "Sc", "As"], "cartesian_positions_angstrom": [[-2.25, 6.65, -17.91], [-4.634, 9.874, -17.912], [-5.462, 4.279, -17.915], [0.973, 9.075, -17.91], [0.149, 3.42, -17.921], [0.585, 6.269, -17.921], [-0.254, 0.64, -17.905], [-5.052, 7.085, -17.898], [-1.833, 9.469, -17.892], [-2.679, 3.846, -17.843], [-2.147, 6.688, -15.303], [-5.48, 4.144, -15.27], [0.197, 3.556, -15.276], [-4.584, 9.863, -15.264], [0.94, 8.999, -15.234], [0.634, 6.228, -15.248], [-1.845, 9.442, -15.152], [-4.944, 7.077, -15.082], [-0.2, 0.638, -15.043], [-2.626, 3.867, -14.972], [-4.283, 3.976, -12.86], [0.572, 8.047, -12.696], [-5.047, 7.886, -12.662], [3.163, 8.158, -12.655], [0.44, 3.972, -12.628], [-4.11, 10.015, -11.596], [-4.041, 5.962, -11.416], [-3.94, 2.039, -11.365], [0.08, 6.033, -11.34], [-0.034, 2.027, -11.242], [-2.042, 10.022, -10.09], [-2.003, 6.077, -10.01], [-6.008, 5.889, -9.9], [2.053, 6.017, -9.909], [-2.022, 2.074, -9.838], [-2.021, 8.059, -8.576], [-6.002, 7.98, -8.544], [-6.038, 3.915, -8.507], [-2.007, 4.101, -8.504], [2.022, 8.041, -8.497], [-0.013, 8.029, -7.124], [-4.006, 8.016, -7.115], [0.017, 4.032, -7.108], [-4.017, 3.999, -7.098], [4.013, 8.019, -7.075], [0.007, 10.023, -5.68], [-4.018, 6.015, -5.682], [-4.017, 10.019, -5.677], [0.003, 2.019, -5.681], [-0.0, 6.031, -5.682], [2.007, 6.02, -4.257], [-2.007, 2.007, -4.257], [-2.007, 6.02, -4.257], [-2.007, 10.033, -4.257], [-6.02, 6.02, -4.257], [2.007, 8.027, -2.838], [-2.007, 4.013, -2.838], [-2.007, 8.027, -2.838], [-6.02, 4.013, -2.838], [-6.02, 8.027, -2.838], [-4.013, 8.027, -1.419], [0.0, 0.0, -1.419], [0.0, 4.013, -1.419], [0.0, 8.027, -1.419], [-4.013, 4.013, -1.419], [-4.013, 10.033, 0.0], [0.0, 2.007, 0.0], [0.0, 6.02, 0.0], [0.0, 10.033, 0.0], [-4.013, 6.02, 0.0], [-2.007, 6.02, 1.419], [-2.007, 10.033, 1.419], [-6.02, 6.02, 1.419], [2.007, 6.02, 1.419], [-2.007, 2.007, 1.419], [-2.007, 8.027, 2.838], [-6.02, 4.013, 2.838], [-6.02, 8.027, 2.838], [2.007, 8.027, 2.838], [-2.007, 4.013, 2.838], [0.0, 4.013, 4.257], [0.0, 8.027, 4.257], [-4.013, 4.013, 4.257], [-4.013, 8.027, 4.257], [0.0, 0.0, 4.257], [0.008, 6.017, 5.681], [-0.014, 10.026, 5.68], [-4.032, 6.023, 5.676], [-4.006, 10.034, 5.682], [-0.01, 2.011, 5.682], [-2.019, 6.02, 7.074], [-2.026, 2.01, 7.098], [2.02, 6.003, 7.108], [-6.036, 6.013, 7.114], [-2.01, 10.047, 7.124], [-2.001, 8.012, 8.497], [2.086, 8.027, 8.505], [-2.114, 4.032, 8.507], [1.952, 3.995, 8.544], [-5.996, 4.028, 8.576], [0.058, 8.041, 9.838], [-4.026, 7.98, 9.909], [-0.141, 4.001, 9.899], [-7.978, 4.009, 10.011], [-4.035, 4.048, 10.092], [0.009, 6.053, 11.241], [-4.011, 9.953, 11.34], [0.02, 9.959, 11.365], [-0.069, 2.035, 11.416], [-4.044, 6.117, 11.596], [1.953, 5.581, 12.628], [-1.887, 6.869, 12.655], [-6.173, 7.055, 12.664], [-1.998, 9.461, 12.698], [-2.056, 2.275, 12.859], [1.843, 8.644, 14.974], [-1.385, 6.218, 15.042], [1.039, 2.934, 15.081], [-4.623, 3.849, 15.152], [-3.822, 9.397, 15.251], [-1.049, 9.088, 15.237], [-4.2, 6.588, 15.259], [1.532, 5.819, 15.275], [-1.894, 3.472, 15.268], [-7.376, 4.151, 15.307], [1.821, 8.698, 17.845], [-4.597, 3.833, 17.892], [1.047, 3.045, 17.897], [-1.384, 6.272, 17.908], [-3.78, 9.445, 17.921], [-0.978, 9.055, 17.916], [1.396, 5.87, 17.922], [-1.76, 3.453, 17.911], [-4.191, 6.636, 17.908], [-7.415, 4.255, 17.916], [-0.986, 9.071, 20.624], [-4.596, 3.843, 20.599], [-7.411, 4.244, 20.636], [1.026, 3.044, 20.59], [-1.785, 3.448, 20.626], [-1.389, 6.257, 20.592], [-4.191, 6.647, 20.608], [-3.8, 9.466, 20.618], [1.43, 5.862, 20.62], [1.829, 8.672, 20.577], [-4.604, 3.858, 23.3], [-4.195, 6.648, 23.306], [1.031, 3.042, 23.293], [1.423, 5.859, 23.321], [-1.378, 6.257, 23.3], [-0.987, 9.058, 23.326], [-3.801, 9.46, 23.307], [-7.41, 4.254, 23.346], [1.826, 8.668, 23.287], [-1.783, 3.451, 23.329]]}}], "notes_on_the_results": {"notes": ["at electron barriers under 0.28 eV the Fermi level is inside r²SCAN's own conduction band, whose electrons may hold the barrier up", "at hole barriers under 0.02 eV the Fermi level is inside r²SCAN's own valence band, whose holes may hold the barrier up", "in 1 of its 3 cells the two crystals have mixed, so the interface isn't abrupt: the barrier there is that of the mixed layer found, and not of the contact's own crystal and face, and the interface energy includes the heat of that reaction, as far as this thin cell and short search let it go", "the search could add or remove atoms at the chemical potentials given, as if from a reservoir, and the interface energy includes what that gained; had the two crystals been their only source, with pure elements left over, the same cells would give 1.66 J/m², or less if those elements reacted in turn"]}, "run_times": ["structure search with the learned potential PET-MAD, 3 runs (107 to 155 atoms): 332 to 628 s each on 16 vCPUs (AMD EPYC, Intel Xeon).", "r²SCAN relaxation in our DFT code, 3 runs (107 to 155 atoms): 84 to 150 s each on 16 vCPUs (AMD EPYC).", "r²SCAN single point in our DFT code (108 atoms): 477 s on 16 vCPUs (AMD EPYC).", "r²SCAN single point in our DFT code (107 atoms): 68 s on 16 vCPUs (AMD EPYC).", "r²SCAN single point in our DFT code (155 atoms): 170 s on 60 vCPUs (AMD EPYC)."]}